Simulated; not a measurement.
{"formula": "ZnTeO4", "space_group": "C2/c", "property": "orbital make-up of the electronic states", "method": {"name": "r²SCAN, with Löwdin's projections of the states", "program": "our DFT code", "known_error": "In our tests on 61 crystals, our DFT code and VASP agreed within 0.05 eV on a centre and 1 point on a share nine times in ten, but another choice of orbitals often changes a share by 10 to 60% of itself, and typically moves a centre by 0.1 eV, or by 0.3 for an early metal's d and 0.7 for a metal's p."}, "notes": ["Our DFT code projects the states on free atoms' orbitals, made orthogonal by Löwdin's method, and our own script averages over energy, so counts and shares are approximate.", "A shell's centre is the mean energy of the middle 80% of its filled states, over all its element's atoms, and its marks are the means around their 10% and 90% points. Its count includes its share of the bonds, so a formally empty shell has one too.", "What a shell has below the lowest energy that is counted, as in the 2s bands of N, O and F, is left out, so its count can be short.", "In our tests against measurement (in arXiv:1505.05245 and arXiv:2007.11150), r²SCAN put the d states of Zn and Cd 1.6 to 3.2 eV too high.", "Energies are from the valence-band top, and states are counted down to −12 eV, or −17 for Zn 3d and Te 5s. A shell may have gaps between its marks, so its centre is a mean and needn't be a level. Weight in a distant band can pull a mark far out, and the centre too.", "The shares of the highest filled and the lowest empty state are means over any states that are degenerate with them. Those within 0.3 eV can differ, since a flatter band nearby can outweigh that state.", "These states are calculated without spin–orbit coupling, which would split Te 5p.", "The remaining notes are on the crystal's structure and ground state.", "The gap of an oxide of Zn, Cd, In or tetravalent Sn in r²SCAN is often half the real one."], "caution": "Some of these results are doubtful; see the notes after them.", "structure": {"cell": {"a": 6.039, "b": 11.619, "c": 5.019, "beta": 115.07}, "sites": [["Zn", "4e", 0, 0.2476, 0.25], ["Te", "4e", 0, 0.9275, 0.25], ["O", "8f", 0.182, 0.1874, 0.669], ["O", "8f", 0.1953, 0.0515, 0.1674]], "relaxed_in": "r²SCAN", "starting_structure": "a calculated one from the Alexandria database"}, "values": {"filled_shells": {"Zn 3d": {"electrons_per_atom": 9.9, "centre_eV": -4.02, "lower_mark_eV": -5.2, "upper_mark_eV": -2.0}, "Te 5s": {"electrons_per_atom": 0.7, "centre_eV": -9.81, "lower_mark_eV": -11.1, "upper_mark_eV": -7.5}, "Te 5p": {"electrons_per_atom": 1.3, "centre_eV": -5.52, "lower_mark_eV": -6.7, "upper_mark_eV": -2.9}, "O 2p": {"electrons_per_atom": 5.1, "centre_eV": -2.53, "lower_mark_eV": -6.3, "upper_mark_eV": -0.5}}, "shares_within_0.3_eV_of_the_valence_band_top_percent": {"O 2p": 90, "Zn 3d": 9, "the rest": 1}, "shares_within_0.3_eV_of_the_conduction_band_bottom_percent": {"O 2p": 30, "Te 5s": 29, "the rest": 40}, "shares_of_the_highest_filled_state_percent": {"O 2p": 86, "Zn 3d": 13, "the rest": 1}, "shares_of_the_lowest_empty_state_percent": {"Te 5s": 29, "O 2p": 27, "the rest": 44}}, "ground_state": {"method": "r²SCAN", "program": "our DFT code", "energy_above_hull_meV_per_atom": 86, "magnetic_order": "none"}, "notes_on_the_results": {"notes": ["The rest of the states lies in shells that aren't named, such as most elements' outer s, or in no orbital, as between the atoms. At the conduction-band bottom it is so large that the named shells are a poor description. Most metals' empty p shells aren't projected on, so their neighbours' counts and shares take in part of that weight.", "The remaining notes are on the crystal's structure and ground state.", "The crystal lies 86 meV per atom above another structure of this formula, one built by analogy with a form of CuTeO₄, in space group Pbcn."]}, "run_times": {"this_property": ["Our DFT code, r²SCAN single point with density of states (12 atoms, 6×6×6 k-mesh, 13×13×13 k-mesh for the density of states): 27 s on 16 vCPUs (AMD EPYC)."]}}